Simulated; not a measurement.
{"formula": "C3H9Cl4SSb", "space_group": "C2/c", "property": "Mössbauer parameters", "of": {"nucleus": "121Sb"}, "method": {"name": "r²SCAN+rVV10", "program": "dft", "known_error": "In our tests its isomer shifts missed 16 measured ones by 0.5 mm/s on average, and its quadrupole couplings missed 83 measured ones of various elements, three of them Sb's, by 10% in the median."}, "notes": ["The parameters are for atoms at rest. Velocities are for the γ ray of 37.13 keV. The coupling is eQVzz, for the ground level's tabulated quadrupole moment Q of −543 mb (Stone, IAEA, INDC(NDS)-0833, 2021).", "The isomer shift is against InSb, from the density at the nucleus by a straight line that is fitted to the measured shifts of 16 sites. In our tests that line put InSb itself at +0.47 mm/s, and not at zero. How well it ranks similar crystals hasn't been tested.", "Spin–orbit coupling is left out, which can move the gradients at and beside Sb. In our tests it moved some heavy elements' by next to nothing, and Bi's in Bi₂Se₃ by over half.", "The remaining notes are on the crystal's structure and ground state.", "The gap in r²SCAN+rVV10 is typically 20 to 30% too narrow, by our tests.", "With spin–orbit coupling a gap in r²SCAN+rVV10 is usually too narrow, so it needn't be nearer the real one than the gap without."], "caution": "The crystal's structure or ground state is in some doubt; see the notes after the results.", "values": {"sites": {"Sb": {"isomer_shift_mm_per_s": -7.78, "quadrupole_coupling_mm_per_s": 7.69, "Vzz_1e21_V_per_m2": -17.5, "asymmetry": 0.22, "Vzz_axis": "at 46° to its shortest bond (to Cl)"}}}, "structure": {"cell": {"a": 12.961, "b": 13.059, "c": 12.114, "beta": 91.28}, "sites": [["Sb", "8f", 0.0419, 0.2142, 0.9286], ["C", "8f", 0.1594, 0.4313, 0.2064], ["C", "8f", 0.1833, 0.0684, 0.2383], ["C", "8f", 0.2341, 0.4383, 0.5473], ["H", "8f", 0.1082, 0.4948, 0.2245], ["H", "8f", 0.1184, 0.1115, 0.2701], ["H", "8f", 0.1269, 0.3822, 0.1419], ["H", "8f", 0.1576, 0.0236, 0.1668], ["H", "8f", 0.1776, 0.3861, 0.2798], ["H", "8f", 0.1783, 0.3839, 0.5787], ["H", "8f", 0.1983, 0.488, 0.4851], ["H", "8f", 0.1982, 0.0998, 0.4849], ["H", "8f", 0.2475, 0.1186, 0.2189], ["S", "8f", 0.2216, 0.0205, 0.8438], ["Cl", "4a", 0, 0, 0], ["Cl", "4c", 0.25, 0.25, 0], ["Cl", "8f", 0.0356, 0.2514, 0.3968], ["Cl", "8f", 0.045, 0.3982, 0.8945], ["Cl", "8f", 0.1292, 0.2051, 0.6755]], "relaxed_in": "r²SCAN+rVV10", "starting_structure": "a measured one from the Crystallography Open Database"}, "ground_state": {"method": "r²SCAN+rVV10", "program": "dft", "energy_above_hull_meV_per_atom": 0, "magnetic_order": "none"}, "notes_on_the_results": {"notes": ["By Löwdin's projections, Sb's valence shell holds 1.89 s and 2.02 p electrons, of which the p orbital along the axis of Vzz holds 0.76 electrons, and the two across it 0.63 each on average. These counts move charge from anions to cations, so they compare only between sites with like neighbours, and to about 0.03 electron. In our tests an imbalance of under 0.2 electron followed the gradient poorly. In a few test crystals an s electron was worth about −19 mm/s of shift, and a p electron +1.", "The remaining notes are on the crystal's structure and ground state.", "The ground state's band edges weren't searched for again with spin–orbit coupling, so its gap with that may be too wide."]}, "run_times": {"this_property": ["r²SCAN+rVV10 single point with electric field gradients (72 atoms, 36 k-points): 26 s on 16 vCPUs (AMD EPYC).", "r²SCAN+rVV10 single point (72 atoms, 36 k-points): 39 s on 16 vCPUs (AMD EPYC).", "Together these used 17 vCPU-minutes."]}}